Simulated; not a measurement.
{"formula": "Fe2GeO5", "space_group": "P-1", "property": "orbital make-up of the electronic states", "method": {"name": "r²SCAN+U (U = 2.5 eV on Fe), with Löwdin's projections of the states", "program": "our DFT code", "known_error": "In our tests on eleven compounds of Cr to Ni, VASP's U, which acts on other orbitals than our DFT code's, gave the d states 1 to 9 points more of the valence edge, in one made the lowest empty state another band's, and moved the d states' centre up by up to 0.4 eV and the anion's p down by up to 0.6 in the five where those were compared, while another choice of orbitals often changes a share by 10 to 60% of itself."}, "notes": ["Our DFT code projects the states on free atoms' orbitals, made orthogonal by Löwdin's method, and our own script averages over energy, so counts and shares are approximate.", "A shell's centre is the mean energy of the middle 80% of its filled states, over all its element's atoms, and its marks are the means around their 10% and 90% points. Its count includes its share of the bonds, so a formally empty shell has one too.", "What a shell has below the lowest energy that is counted, as in the 2s bands of N, O and F, is left out, so its count can be short.", "Energies are from the valence-band top, and states are counted down to −12 eV, or −17 for Ge 4s. A shell may have gaps between its marks, so its centre is a mean and needn't be a level. Weight in a distant band can pull a mark far out, and the centre too.", "The U lowers the filled states of the shell that it acts on and raises the empty ones, so these figures depend on its size.", "The shares of the highest filled and the lowest empty state are means over any states that are degenerate with them. Those within 0.3 eV can differ, since a flatter band nearby can outweigh that state.", "The rest of the states lies in shells that aren't named, such as most elements' outer s, or in no orbital, as between the atoms. Most metals' empty p shells aren't projected on, so their neighbours' counts and shares take in part of that weight.", "The remaining notes are on the crystal's structure and ground state.", "In our tests on oxides, the gap in r²SCAN with a U missed measured ones by 0.5 eV on average, and was about as often too wide as too narrow.", "r²SCAN+U can choose the wrong magnetic order, or give one to a crystal that really has none."], "caution": "The crystal's structure or ground state is in some doubt; see the notes after the results.", "structure": {"cell": {"a": 5.939, "b": 7.556, "c": 8.384, "alpha": 74.11, "beta": 90.43, "gamma": 78.92}, "sites": [["Fe", "2i", 0.0402, 0.3327, 0.2962], ["Fe", "2i", 0.1348, 0.905, 0.3827], ["Fe", "2i", 0.3308, 0.1131, 0.0795], ["Fe", "2i", 0.4503, 0.7049, 0.6984], ["Ge", "2i", 0.2101, 0.7035, 0.0626], ["Ge", "2i", 0.3163, 0.2889, 0.6662], ["O", "2i", 0.0337, 0.2948, 0.0566], ["O", "2i", 0.0706, 0.2827, 0.5522], ["O", "2i", 0.1378, 0.8775, 0.6301], ["O", "2i", 0.1632, 0.8949, 0.1497], ["O", "2i", 0.2614, 0.4982, 0.7281], ["O", "2i", 0.2591, 0.5014, 0.235], ["O", "2i", 0.3168, 0.1251, 0.3139], ["O", "2i", 0.3733, 0.1047, 0.8519], ["O", "2i", 0.4419, 0.7148, 0.9345], ["O", "2i", 0.4465, 0.7281, 0.4558]], "relaxed_in": "r²SCAN+U (U = 2.5 eV on Fe)", "starting_structure": "a calculated one from the Materials Cloud three-dimensional crystals database, as copied in the data set Massive Atomic Diversity"}, "values": {"filled_shells": {"Fe 3d": {"electrons_per_atom": 5.6, "centre_eV": -5.95, "lower_mark_eV": -7.4, "upper_mark_eV": -2.1}, "Ge 4s": {"electrons_per_atom": 0.5, "centre_eV": -7.9, "lower_mark_eV": -8.6, "upper_mark_eV": -5.0}, "Ge 4p": {"electrons_per_atom": 0.9, "centre_eV": -4.72, "lower_mark_eV": -6.9, "upper_mark_eV": -2.3}, "O 2p": {"electrons_per_atom": 5.1, "centre_eV": -3.07, "lower_mark_eV": -6.5, "upper_mark_eV": -1.0}}, "shares_within_0.3_eV_of_the_valence_band_top_percent": {"O 2p": 79, "Fe 3d": 19, "the rest": 2}, "shares_within_0.3_eV_of_the_conduction_band_bottom_percent": {"Fe 3d": 91, "O 2p": 6, "Ge 4s": 1, "the rest": 2}, "shares_of_the_highest_filled_state_percent": {"O 2p": 81, "Fe 3d": 18, "the rest": 1}, "shares_of_the_lowest_empty_state_percent": {"Fe 3d": 94, "O 2p": 4, "Ge 4s": 1, "the rest": 2}}, "ground_state": {"method": "r²SCAN+U", "program": "our DFT code", "energy_above_hull_meV_per_atom": 28, "magnetic_order": "ferrimagnetic"}, "notes_on_the_results": {"notes": ["The remaining notes are on the crystal's structure and ground state.", "Its opposed Fe moments are equal, as in an antiferromagnet, and it counts as ferrimagnetic only because no symmetry relates their sites.", "In rougher runs, whose k-points may differ, another magnetic order has nearly the lowest one's energy, and a gap in r²SCAN+U that is about 0.3 eV wider."]}, "run_times": {"this_property": ["Our DFT code, r²SCAN+U single point with density of states (32 atoms, 60 k-points, 560-point k-mesh for the density of states, spin-polarised): 3.0 min on 16 vCPUs (AMD EPYC)."]}}